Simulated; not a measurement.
{"material": "monolayer GeS on Zn(0001)", "family": "contacts to monolayer semiconductors", "design": {"channel": "GeS", "contact": "Zn", "face": null}, "system": "monolayer GeS on Zn(0001)", "channel": "GeS", "contact": "Zn", "contact_structure": "hcp", "contact_face": "(0001)", "method": "One unstrained sheet on a slab of the contact, relaxed in r²SCAN+rVV10 by our DFT code, with 0.1 eV of Gaussian smearing, from a structure that the learned potential PET-MAD had chosen and relaxed. The free sheet's HSE06 band edges, with spin–orbit shifts from r²SCAN in VASP, are placed by the electrostatic potential at the sheet's innermost atoms. The values are the cells' weighted mean.", "check_against_measurements": {"summary": "Against published spectra of 18 monolayers on clean conductors (such as those of Bruix et al.), hole barriers were 0.20 eV off (root mean square, and 0.64 at worst), and the change from one channel to another 0.13 eV off, while three monolayer transistors' electron barriers (Xing et al. and Liu et al.) were 0.16 to 0.63 eV under the calculated ones. The change from one contact to another is much less sure: in those spectra it was 0.23 eV off, no better than predicting no change (0.20), and in devices, mostly of thicker flakes that were calculated as one sheet, it was 0.34 eV off against 0.42, a gain that rests on one laboratory's series, with only 5 of 14 large calculated changes measured at half their size or more. One more measured contact gave no result, as its relaxation didn't settle. A later comparison, with one spectrum each of MoSSe, WSSe, PtTe₂, phosphorene, arsenene and PbI₂ (such as that of Sakano et al.), was worse: their hole barriers were 0.38 eV off (0.73 for phosphorene), and a change of channel 0.41 eV, against 0.73 for predicting none. Beyond those, only the dichalcogenides of Mo and W, PtSe₂, InSe and GaSe were compared. The other properties, the metallic compounds and most of the other contacts weren't.", "properties": {"electron barrier": {"bar": "missed, with an error of 0.23 eV in a change of contact in spectra, against 0.20 for predicting no change, though it met the bar in devices and, over all the spectra, for a change of channel", "least_change_taken_as_resolved": "0.45 eV"}, "hole barrier": {"bar": "missed, with an error of 0.23 eV in a change of contact in spectra, against 0.20 for predicting no change, though it met the bar in devices and, over all the spectra, for a change of channel", "least_change_taken_as_resolved": "0.45 eV"}}, "failed": {"a barrier's change between two contacts, against spectra": "an error in a change of 0.23 eV, against a bar of 0.40 and 0.20 for predicting no change, though it beat that against devices"}}, "limits": "This is an ideal, clean and static contact to an undoped sheet, unlike a metal that is evaporated straight onto one. The free sheet's edges are moved rigidly, which leaves out the contact's screening of the gap and the mixing of their states. Barriers read from transistors can be far lower. Only pure Fe, Co and Ni have spin, and no charge density wave is looked for, though a contact's free top layer can relax into one. The sheet can shift one thin slab's work function by up to about 0.3 eV.", "definitions": "The electron barrier is the sheet's conduction edge less the Fermi level, and the hole barrier the Fermi level less its valence edge. The spacing is between the two facing planes of atoms. The work of separation parts the two without letting either relax.", "free_sheet": {"structure": "puckered", "lattice_A": [3.532, 4.607], "ionisation_energy_eV": 5.555, "electron_affinity_eV": 3.155}, "values": {"electron_barrier_eV": 0.946, "hole_barrier_eV": 1.453, "work_function_of_slab_underside_eV": 4.356, "vacuum_level_change_on_adding_sheet_eV": -0.146, "rigid_work_of_separation_J_per_m2": 0.525, "spacing_between_outer_planes_A": 2.884}, "cells": [{"contact_thickness": "4 planes", "contact_strains": [0.0184, 0.0145], "area_A2": 48.82, "weight": 0.5, "values": {"electron_barrier_eV": 0.968, "hole_barrier_eV": 1.431, "work_function_of_slab_underside_eV": 4.388, "vacuum_level_change_on_adding_sheet_eV": -0.15, "rigid_work_of_separation_J_per_m2": 0.524, "spacing_between_outer_planes_A": 2.884}, "largest_force_eV_per_A": 0.019, "structure_from_learned_potential": {"cell_A": [[0.0, 4.607, 0.0], [-10.597, 0.0, 0.0], [0.0, 0.0, 26.698]], "symbols": ["Ge", "Ge", "S", "S", "Ge", "Ge", "S", "S", "Ge", "Ge", "S", "S", "Zn", "Zn", "Zn", "Zn", "Zn", "Zn", "Zn", "Zn", "Zn", "Zn", "Zn", "Zn", "Zn", "Zn", "Zn", "Zn", "Zn", "Zn", "Zn", "Zn", "Zn", "Zn", "Zn", "Zn", "Zn", "Zn", "Zn", "Zn", "Zn", "Zn", "Zn", "Zn"], "positions_A": [[-10.1, 1.732, 16.978], [-8.393, 4.084, 19.698], [-10.156, 2.508, 19.305], [-8.365, 4.726, 17.363], [-6.613, 1.712, 17.065], [-4.838, 4.086, 19.693], [-6.613, 2.493, 19.38], [-4.862, 4.728, 17.358], [-3.121, 1.735, 16.97], [-1.318, 4.118, 19.611], [-3.072, 2.509, 19.3], [-1.314, 4.767, 17.261], [-1.325, 2.313, 14.023], [0.003, 0.001, 14.018], [-3.96, 2.316, 14.33], [-2.653, -0.001, 14.022], [-6.626, 2.32, 14.462], [-5.301, -0.002, 14.102], [-9.292, 2.316, 14.347], [-7.947, -0.003, 14.099], [-1.325, 0.768, 11.715], [0.0, 3.071, 11.715], [-3.974, 0.768, 11.715], [-2.649, 3.071, 11.715], [-6.623, 0.768, 11.715], [-5.299, 3.071, 11.715], [-9.273, 0.768, 11.715], [-7.948, 3.071, 11.715], [-1.325, 2.303, 9.378], [0.0, 0.0, 9.378], [-3.974, 2.303, 9.378], [-2.649, 0.0, 9.378], [-6.623, 2.303, 9.378], [-5.299, 0.0, 9.378], [-9.273, 2.303, 9.378], [-7.948, 0.0, 9.378], [-1.325, 0.768, 7.0], [0.0, 3.071, 7.0], [-3.974, 0.768, 7.0], [-2.649, 3.071, 7.0], [-6.623, 0.768, 7.0], [-5.299, 3.071, 7.0], [-9.273, 0.768, 7.0], [-7.948, 3.071, 7.0]]}, "structure_after_dft": {"cell_A": [[0.0, 4.607, 0.0], [-10.597, 0.0, 0.0], [0.0, 0.0, 26.698]], "symbols": ["Ge", "Ge", "S", "S", "Ge", "Ge", "S", "S", "Ge", "Ge", "S", "S", "Zn", "Zn", "Zn", "Zn", "Zn", "Zn", "Zn", "Zn", "Zn", "Zn", "Zn", "Zn", "Zn", "Zn", "Zn", "Zn", "Zn", "Zn", "Zn", "Zn", "Zn", "Zn", "Zn", "Zn", "Zn", "Zn", "Zn", "Zn", "Zn", "Zn", "Zn", "Zn"], "positions_A": [[-10.103, 1.797, 16.969], [-8.374, 4.103, 19.629], [-10.147, 2.517, 19.315], [-8.363, 4.755, 17.286], [-6.611, 1.763, 17.005], [-4.846, 4.103, 19.629], [-6.61, 2.498, 19.34], [-4.858, 4.756, 17.286], [-3.116, 1.797, 16.972], [-1.311, 4.134, 19.576], [-3.073, 2.517, 19.316], [-1.311, 4.793, 17.223], [-1.325, 2.301, 13.994], [-0.006, -0.016, 14.018], [-3.96, 2.297, 14.142], [-2.645, -0.015, 14.016], [-6.622, 2.294, 14.28], [-5.292, -0.025, 14.096], [-9.286, 2.296, 14.14], [-7.954, -0.026, 14.1], [-1.325, 0.768, 11.735], [0.0, 3.071, 11.735], [-3.974, 0.768, 11.735], [-2.649, 3.071, 11.735], [-6.623, 0.768, 11.735], [-5.299, 3.071, 11.735], [-9.273, 0.768, 11.735], [-7.948, 3.071, 11.735], [-1.325, 2.303, 9.42], [0.0, 0.0, 9.42], [-3.974, 2.303, 9.42], [-2.649, 0.0, 9.42], [-6.623, 2.303, 9.42], [-5.299, 0.0, 9.42], [-9.273, 2.303, 9.42], [-7.948, 0.0, 9.42], [-1.325, 0.768, 7.079], [0.0, 3.071, 7.079], [-3.974, 0.768, 7.079], [-2.649, 3.071, 7.079], [-6.623, 0.768, 7.079], [-5.299, 3.071, 7.079], [-9.273, 0.768, 7.079], [-7.948, 3.071, 7.079]]}}, {"contact_thickness": "5 planes", "contact_strains": [0.0184, 0.0145], "area_A2": 48.82, "weight": 0.5, "values": {"electron_barrier_eV": 0.924, "hole_barrier_eV": 1.475, "work_function_of_slab_underside_eV": 4.324, "vacuum_level_change_on_adding_sheet_eV": -0.142, "rigid_work_of_separation_J_per_m2": 0.527, "spacing_between_outer_planes_A": 2.885}, "largest_force_eV_per_A": 0.017, "structure_from_learned_potential": {"cell_A": [[0.0, 4.607, 0.0], [-10.597, 0.0, 0.0], [0.0, 0.0, 28.986]], "symbols": ["Ge", "Ge", "S", "S", "Ge", "Ge", "S", "S", "Ge", "Ge", "S", "S", "Zn", "Zn", "Zn", "Zn", "Zn", "Zn", "Zn", "Zn", "Zn", "Zn", "Zn", "Zn", "Zn", "Zn", "Zn", "Zn", "Zn", "Zn", "Zn", "Zn", "Zn", "Zn", "Zn", "Zn", "Zn", "Zn", "Zn", "Zn", "Zn", "Zn", "Zn", "Zn", "Zn", "Zn", "Zn", "Zn", "Zn", "Zn", "Zn", "Zn"], "positions_A": [[-7.115, 4.038, 19.27], [-5.31, 6.422, 21.904], [-7.064, 4.81, 21.598], [-5.308, 7.07, 19.553], [-3.5, 4.04, 19.267], [-1.789, 6.389, 21.982], [-3.552, 4.811, 21.596], [-1.764, 7.031, 19.648], [-0.007, 4.012, 19.354], [1.766, 6.387, 21.986], [-0.01, 4.797, 21.664], [1.744, 7.03, 19.652], [-1.323, 2.304, 16.384], [-0.0, 0.024, 16.763], [-3.972, 2.303, 16.308], [-2.669, 0.014, 16.624], [-6.628, 2.303, 16.313], [-5.302, 0.008, 16.304], [-9.275, 2.305, 16.387], [-7.93, 0.016, 16.644], [-1.325, 0.768, 14.002], [0.0, 3.071, 14.002], [-3.974, 0.768, 14.002], [-2.649, 3.071, 14.002], [-6.623, 0.768, 14.002], [-5.299, 3.071, 14.002], [-9.273, 0.768, 14.002], [-7.948, 3.071, 14.002], [-1.325, 2.303, 11.683], [0.0, 0.0, 11.683], [-3.974, 2.303, 11.683], [-2.649, 0.0, 11.683], [-6.623, 2.303, 11.683], [-5.299, 0.0, 11.683], [-9.273, 2.303, 11.683], [-7.948, 0.0, 11.683], [-1.325, 0.768, 9.378], [0.0, 3.071, 9.378], [-3.974, 0.768, 9.378], [-2.649, 3.071, 9.378], [-6.623, 0.768, 9.378], [-5.299, 3.071, 9.378], [-9.273, 0.768, 9.378], [-7.948, 3.071, 9.378], [-1.325, 2.303, 7.0], [0.0, 0.0, 7.0], [-3.974, 2.303, 7.0], [-2.649, 0.0, 7.0], [-6.623, 2.303, 7.0], [-5.299, 0.0, 7.0], [-9.273, 2.303, 7.0], [-7.948, 0.0, 7.0]]}, "structure_after_dft": {"cell_A": [[0.0, 4.607, 0.0], [-10.597, 0.0, 0.0], [0.0, 0.0, 28.986]], "symbols": ["Ge", "Ge", "S", "S", "Ge", "Ge", "S", "S", "Ge", "Ge", "S", "S", "Zn", "Zn", "Zn", "Zn", "Zn", "Zn", "Zn", "Zn", "Zn", "Zn", "Zn", "Zn", "Zn", "Zn", "Zn", "Zn", "Zn", "Zn", "Zn", "Zn", "Zn", "Zn", "Zn", "Zn", "Zn", "Zn", "Zn", "Zn", "Zn", "Zn", "Zn", "Zn", "Zn", "Zn", "Zn", "Zn", "Zn", "Zn", "Zn", "Zn"], "positions_A": [[-7.112, 4.095, 19.256], [-5.309, 6.432, 21.866], [-7.07, 4.815, 21.601], [-5.309, 7.094, 19.519], [-3.506, 4.095, 19.257], [-1.776, 6.4, 21.922], [-3.548, 4.816, 21.6], [-1.763, 7.06, 19.586], [-0.009, 4.061, 19.298], [1.756, 6.4, 21.923], [-0.01, 4.797, 21.627], [1.744, 7.059, 19.586], [-1.33, 2.284, 16.386], [-0.001, -0.003, 16.584], [-3.978, 2.291, 16.298], [-2.662, -0.004, 16.426], [-6.619, 2.29, 16.299], [-5.298, -0.001, 16.276], [-9.268, 2.284, 16.387], [-7.936, -0.004, 16.428], [-1.325, 0.768, 14.0], [0.0, 3.071, 14.0], [-3.974, 0.768, 14.0], [-2.649, 3.071, 14.0], [-6.623, 0.768, 14.0], [-5.299, 3.071, 14.0], [-9.273, 0.768, 14.0], [-7.948, 3.071, 14.0], [-1.325, 2.303, 11.712], [0.0, 0.0, 11.712], [-3.974, 2.303, 11.712], [-2.649, 0.0, 11.712], [-6.623, 2.303, 11.712], [-5.299, 0.0, 11.712], [-9.273, 2.303, 11.712], [-7.948, 0.0, 11.712], [-1.325, 0.768, 9.428], [0.0, 3.071, 9.428], [-3.974, 0.768, 9.428], [-2.649, 3.071, 9.428], [-6.623, 0.768, 9.428], [-5.299, 3.071, 9.428], [-9.273, 0.768, 9.428], [-7.948, 3.071, 9.428], [-1.325, 2.303, 7.068], [0.0, 0.0, 7.068], [-3.974, 2.303, 7.068], [-2.649, 0.0, 7.068], [-6.623, 2.303, 7.068], [-5.299, 0.0, 7.068], [-9.273, 2.303, 7.068], [-7.948, 0.0, 7.068]]}}], "run_times": ["starting structure from the learned potential PET-MAD, 2 runs (44 to 52 atoms): 32 to 48 s each on 16 vCPUs (AMD EPYC).", "r²SCAN+rVV10 relaxation in our DFT code, 2 runs (44 to 52 atoms): 162 to 225 s each on 16 vCPUs (AMD EPYC).", "r²SCAN+rVV10 single point in our DFT code, 2 runs (44 to 52 atoms): 88 to 126 s each on 16 vCPUs (AMD EPYC, Intel Xeon).", "r²SCAN+rVV10 single points on the whole and its two parts in our DFT code, 2 runs (44 to 52 atoms): 123 to 125 s each on 16 vCPUs (AMD EPYC)."]}